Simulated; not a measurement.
{"conductor": "Nb (bcc)", "space_group": "Im-3m (229)", "shape": "a free-standing (110) film", "atoms_in_the_bare_cut's_repeat": "Nb3", "cover_on_the_upper_face": "F", "nominal_thickness_nm_at_r²SCAN's_lattice": 0.7, "series": ["The (110) films of Nb (bcc), with F on the upper face", "Covers on the 0.70 nm (110) film of Nb (bcc)"], "about": "The ballistic conductance counts the channels that are open along the current, with the atoms at rest. It's the most that this perfect periodic structure could pass, with ideal contacts, and isn't a resistivity: a real line conducts far less once it's longer than a mean free path, and roughness can scatter its surface's states most.", "method": "Plane-wave PAW DFT in VASP, in r²SCAN, PBEsol and RPBE, at 450 eV, with the datasets F and Nb_pv, about 13 Å of vacuum and no dipole correction. The structure is r²SCAN's, and in PBEsol and RPBE it's scaled evenly to that method's own bulk volume, without being relaxed again. The self-consistent run, which gives the work function, has a Gaussian smearing of 0.06 eV, and k-points that span 60 Å or more. In its fixed potential we took the bands and their slopes at 1244 k-points in r²SCAN, on a mesh that is 3 times as fine near the Fermi level. Our own script then continued each level linearly across its cell of that mesh, found the chemical potential at 300 K, and averaged the number of open channels over the electrons' energies. The bulk's values are calculated likewise, along the same direction. The nominal thickness is that of a layer that holds the conductor's atoms at the bulk's mean volume for an atom. The adsorption energy is over the bare film and half of a molecule of F2, at 0 K and with no zero-point energy, so a negative one binds. 1 fΩ m² is 10⁻¹⁵ Ω m², and one quantum is 77.5 µS.", "structure_found_by": "It's a flat cut through the crystal. It keeps r²SCAN's bulk lattice along its plane, in the shortest repeat. PBEsol relaxed all its atoms, both as cut and from a shaken start with no symmetry. The shaken one ended no lower, to within 4 meV, so r²SCAN then relaxed the other. Longer repeats and other packings weren't searched, so it needn't be the lowest form, and a real film might reconstruct or break up. One F atom in each 2 of those repeats was then set on the upper face at 6 places in turn, and the whole film was shaken and relaxed in PBEsol. Those ended up to 0.66 eV apart, and r²SCAN relaxed the lowest, in any symmetry that it nearly had and that cost it no energy. Other coverages, other orders and starts beneath the face weren't tried. The cover has one atom in every 2 repeats of the bare film, or 6.4 per nm². It's perfectly ordered, so it changes the bands but scatters nothing. Its atoms lie 3.3 Å apart, in rows that are 4.7 Å apart and run at 55° to [1-1-1] and 0° to [001]. r²SCAN's relaxation has 0.1 eV of smearing, and k-points that span 40 Å or more. With those it also tried a start with parallel moments and one with mixed signs. No moment of 0.1 μB stayed that lowers the cell by 3 meV, so the final runs start with no spin.", "tests": "Our sums gave free electrons' exact conductance within 1% in one, two and three dimensions, but they can miscount at a node or a small gap, usually upwards, unless the mesh there is very fine. Several metals' bulk conductances are within about 1% of those that a second code, our DFT code, gave by another method, and CoSi's and CuAl2's within 3%. A finer mesh moved most tested bulks' by at most about 1%. In seven films, of Cu, Ru, Mo, NiAl, MoP, CoSi and NbAs, a cutoff of 600 eV, 5 Å more vacuum, denser k-points or a finer mesh for the bands moved r²SCAN's conductance by at most 1.1%, its excess energy by 0.4% and its work function by 0.03 eV (0.7%). ", "lab_check": "The conductance hasn't been checked against measurements. The work functions missed our check, on 24 clean faces of ten elements, in films of 1.5 nm or more, against Derry, Kern and Worth's recommended values (as arXiv:1902.07811 quotes them). On average r²SCAN's were 0.28 eV (5.9%) off, PBEsol's 0.20 eV (4.2%) and RPBE's 0.41 eV (8.7%), mostly too low, where our mark was 5%. Their changes between faces were 38 to 43% off, against a mark of 35%, though about 89% had the right sign.", "results": {"r²SCAN": {"ballistic_conductance_along": {"[1-1-1]": {"in_quanta_of_2e2_over_h_per_nm_of_width": 9.24, "per_area_of_the_cross_section_per_fOhm_m2": 1.02, "the_bulk's_per_fOhm_m2": 1.85, "over_the_bulk's": 0.55, "over_the_bare_film's": 0.728, "quanta_with_the_chemical_potential_shifted_by_eV": {"-0.2": 9.56, "-0.1": 9.36, "+0.1": 9.39, "+0.2": 9.74}, "conductivity_over_the_bulk's_if_all_states_had_one_lifetime": 0.41}, "[001]": {"in_quanta_of_2e2_over_h_per_nm_of_width": 11.7, "per_area_of_the_cross_section_per_fOhm_m2": 1.29, "the_bulk's_per_fOhm_m2": 1.91, "over_the_bulk's": 0.674, "over_the_bare_film's": 0.758, "quanta_with_the_chemical_potential_shifted_by_eV": {"-0.2": 12.6, "-0.1": 12.4, "+0.1": 11.7, "+0.2": 11.7}, "conductivity_over_the_bulk's_if_all_states_had_one_lifetime": 0.615}}, "density_of_states_at_the_chemical_potential_per_eV_and_atom_of_the_conductor": 1.03, "the_bulk's_density_of_states": 1.43, "mean_of_the_two_faces'_work_functions_eV": 4.44, "adsorption_energy_eV_per_atom": -4.99}, "PBEsol": {"lengths_scaled_by": 0.9894, "ballistic_conductance_along": {"[1-1-1]": {"in_quanta_of_2e2_over_h_per_nm_of_width": 9.84, "per_area_of_the_cross_section_per_fOhm_m2": 1.09, "the_bulk's_per_fOhm_m2": 1.92, "over_the_bulk's": 0.571, "over_the_bare_film's": 0.717, "quanta_with_the_chemical_potential_shifted_by_eV": {"-0.2": 9.63, "-0.1": 9.68, "+0.1": 9.95, "+0.2": 10.1}, "conductivity_over_the_bulk's_if_all_states_had_one_lifetime": 0.409}, "[001]": {"in_quanta_of_2e2_over_h_per_nm_of_width": 12.2, "per_area_of_the_cross_section_per_fOhm_m2": 1.36, "the_bulk's_per_fOhm_m2": 1.98, "over_the_bulk's": 0.688, "over_the_bare_film's": 0.745, "quanta_with_the_chemical_potential_shifted_by_eV": {"-0.2": 12.7, "-0.1": 12.6, "+0.1": 11.8, "+0.2": 11.4}, "conductivity_over_the_bulk's_if_all_states_had_one_lifetime": 0.6}}, "density_of_states_at_the_chemical_potential_per_eV_and_atom_of_the_conductor": 1.13, "the_bulk's_density_of_states": 1.44, "mean_of_the_two_faces'_work_functions_eV": 4.49, "adsorption_energy_eV_per_atom": -4.68}, "RPBE": {"lengths_scaled_by": 1.0061, "ballistic_conductance_along": {"[1-1-1]": {"in_quanta_of_2e2_over_h_per_nm_of_width": 9.28, "per_area_of_the_cross_section_per_fOhm_m2": 1.02, "the_bulk's_per_fOhm_m2": 1.84, "over_the_bulk's": 0.553, "over_the_bare_film's": 0.712, "quanta_with_the_chemical_potential_shifted_by_eV": {"-0.2": 9.53, "-0.1": 9.3, "+0.1": 9.47, "+0.2": 9.85}, "conductivity_over_the_bulk's_if_all_states_had_one_lifetime": 0.405}, "[001]": {"in_quanta_of_2e2_over_h_per_nm_of_width": 11.6, "per_area_of_the_cross_section_per_fOhm_m2": 1.27, "the_bulk's_per_fOhm_m2": 1.89, "over_the_bulk's": 0.672, "over_the_bare_film's": 0.74, "quanta_with_the_chemical_potential_shifted_by_eV": {"-0.2": 12.6, "-0.1": 12.3, "+0.1": 11.5, "+0.2": 11.3}, "conductivity_over_the_bulk's_if_all_states_had_one_lifetime": 0.602}}, "density_of_states_at_the_chemical_potential_per_eV_and_atom_of_the_conductor": 1.14, "the_bulk's_density_of_states": 1.55, "mean_of_the_two_faces'_work_functions_eV": 4.27, "adsorption_energy_eV_per_atom": -4.39}}, "agreement_on_the_conductance_per_area": {"[1-1-1]": {"range_across_methods_as_percent_of_their_mean": 8, "it_is": "below the bulk's in every method"}, "[001]": {"range_across_methods_as_percent_of_their_mean": 7, "it_is": "below the bulk's in every method"}}, "inside_the_film": {"about": "In r²SCAN. The shares of the conductance along [1-1-1] weigh each state by its projections on the atoms' spheres, which favour d orbitals.", "layers": 3, "spacings_of_the_top_layers_in_the_bulk_and_here_A": [[2.348, 2.301], [2.347, 2.274]], "the_cover": {"atoms_per_nm2": 6.4, "height_over_the_conductor's_highest_atom_A": 1.39, "bonds_within_1.25_times_its_shortest_A": {"Nb": [2.22, 2.3, 2.3]}, "percent_of_the_conductance": 0.8}, "percent_of_the_conductance_by_layer_from_the_top": [["Nb2", 33.4], ["Nb2", 22.6], ["Nb2", 43.3]]}, "structure_in_r²SCAN": {"repeat_A": [[1.9167, 2.7107, 0.0], [-3.8334, 2.7106, 0.0]], "currents'_directions": {"[1-1-1]": [1.0, 0.0, 0.0], "[001]": [0.577, 0.816, 0.0]}, "atoms_A": [["Nb", 0.072, -0.062, 7.483], ["Nb", 1.018, 1.302, 9.771], ["Nb", 0.093, -0.077, 12.121], ["Nb", -0.922, 2.674, 7.513], ["Nb", 0.048, 4.021, 9.773], ["Nb", -0.925, 2.676, 12.026], ["F", 0.42, 1.725, 13.509]]}, "run_times": ["r²SCAN relaxation of a bulk crystal, in VASP, 2 runs (1 atoms): 17 to 34 s each on 16 vCPUs (AMD EPYC).", "r²SCAN bands of a bulk crystal, in VASP (1 atoms): 292 s on 16 vCPUs (Intel Xeon).", "PBEsol relaxation of a bulk crystal, in VASP, 2 runs (1 atoms): 4 to 11 s each on 16 vCPUs (AMD EPYC).", "PBEsol bands of a bulk crystal, in VASP (1 atoms): 96 s on 16 vCPUs (AMD EPYC).", "RPBE relaxation of a bulk crystal, in VASP, 2 runs (1 atoms): 6 to 15 s each on 16 vCPUs (AMD EPYC, Intel Xeon).", "RPBE bands of a bulk crystal, in VASP (1 atoms): 129 s on 16 vCPUs (AMD EPYC).", "PBEsol relaxation of a film, in VASP, 9 runs (3 to 7 atoms): 42 to 1,066 s each on 16 vCPUs (AMD EPYC, Intel Xeon).", "r²SCAN relaxation of a film, in VASP, 2 runs (3 to 7 atoms): 122 to 461 s each on 16 vCPUs (Intel Xeon).", "r²SCAN single point of a film, in VASP, 5 runs (3 to 7 atoms): 122 to 1,059 s each on 16 vCPUs (AMD EPYC, Intel Xeon).", "r²SCAN bands of a film, in VASP, 2 runs (3 to 7 atoms): 1,174 to 4,435 s each on 16 vCPUs (AMD EPYC).", "r²SCAN single point of a bulk crystal, in VASP (1 atoms): 78 s on 16 vCPUs (AMD EPYC).", "PBEsol bands of a film, in VASP, 2 runs (3 to 7 atoms): 581 to 2,044 s each on 16 vCPUs (Intel Xeon).", "PBEsol single point of a bulk crystal, in VASP (1 atoms): 40 s on 16 vCPUs (Intel Xeon).", "RPBE bands of a film, in VASP, 2 runs (3 to 7 atoms): 940 to 2,083 s each on 16 vCPUs (Intel Xeon).", "RPBE single point of a bulk crystal, in VASP (1 atoms): 26 s on 16 vCPUs (AMD EPYC).", "r²SCAN relaxation of a molecule, in VASP, 2 runs (2 atoms): 22 to 31 s each on 16 vCPUs (AMD EPYC).", "r²SCAN single point of a molecule, in VASP (2 atoms): 42 s on 16 vCPUs (AMD EPYC).", "PBEsol single point of a film, in VASP (3 atoms): 43 s on 16 vCPUs (Intel Xeon).", "PBEsol relaxation of a molecule, in VASP, 2 runs (2 atoms): 6 to 47 s each on 16 vCPUs (AMD EPYC).", "PBEsol single point of a molecule, in VASP (2 atoms): 12 s on 16 vCPUs (AMD EPYC).", "RPBE single point of a film, in VASP (3 atoms): 50 s on 16 vCPUs (Intel Xeon).", "RPBE relaxation of a molecule, in VASP, 2 runs (2 atoms): 8 to 17 s each on 16 vCPUs (AMD EPYC).", "RPBE single point of a molecule, in VASP (2 atoms): 12 s on 16 vCPUs (AMD EPYC)."]}